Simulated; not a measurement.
{"formula": "PuSbI6", "space_group": "C2", "property": "effective masses", "method": {"name": "r²SCAN+rVV10 without spin–orbit coupling or phonons, as the bare bands' conductivity masses, averaged over each edge's carriers at 300 K", "program": "The DFT code and BoltzTraP2 26.3.1"}, "notes": ["The layers lie in the ab plane.", "A carrier's mass is the harmonic mean over directions.", "The distance to the next band is the least at one k-point, among the states within 0.1 eV of the edge.", "A density-of-states mass is that of one band with both spins which would hold as many carriers.", "The moments are held in their order, which a real crystal may have lost at 300 K. Another order, even of nearly the same energy, can halve or double a heavy mass.", "Values are capped at 50 mₑ. A heavier mass is only rough, and the interpolation's noise can make it far too light.", "In reality an actinide's 5f bands are much changed by spin–orbit coupling and by correlation, which are left out, so the figures for any edge that is made of them are only a rough guide.", "Coordinates of k are in the reciprocal axes of the conventional cell.", "The remaining notes are on the crystal's structure and ground state.", "A partly filled 5f shell has several states in r²SCAN, and a calculation can end in one that is up to 0.1 eV per atom above the lowest, with another gap and another ranking of the magnetic orders.", "r²SCAN puts the filled 5f levels of plutonium too high and the empty ones too low, so the real gap may be much wider than r²SCAN's, as it was by 1.5 to 2 eV in our tests of three dioxides.", "With spin–orbit coupling a gap in r²SCAN+rVV10 is usually too narrow, so it needn't be nearer the real one than the gap without.", "r²SCAN+rVV10 can choose the wrong magnetic order, or give one to a crystal that really has none."], "caution": "Some of these results are doubtful; see the notes after them.", "structure": {"cell": {"a": 7.574, "b": 13.124, "c": 7.377, "beta": 109.85}, "sites": [["Pu", "2a", 0, 0, 0], ["Sb", "2a", 0, 0.6666, 0], ["I", "4c", 0.2446, 0.83, 0.257], ["I", "4c", 0.2436, 0.6671, 0.7486], ["I", "4c", 0.2468, 0.5037, 0.2524]], "relaxed_in": "r²SCAN+rVV10", "starting_structure": "a calculated one from the Open Quantum Materials Database"}, "values": {"electron_mass_mₑ": 34, "electron_masses_by_direction_mₑ": {"at 10° from the normal to the bc plane": 21, "at 10° from c": 38, "along b": "over 50"}, "electron_mass_within_layers_mₑ": 36, "electron_density_of_states_mass_mₑ": 15, "effective_density_of_conduction_states_at_300_K_per_cm3": 1.4e+21, "conduction_bottom_at": "zone-boundary point k = (0.5, 0.5, −0.5)", "distance_to_the_next_conduction_band_of_its_spin_eV": 0.0, "distance_to_the_conduction_bottom_of_the_other_spin_eV": 1.11, "hole_mass_mₑ": "over 50", "hole_masses_by_direction_mₑ": {"along a": "over 50", "normal to the ab plane": "over 50", "along b": "over 50"}, "hole_mass_within_layers_mₑ": "over 50", "hole_density_of_states_mass_mₑ": 20, "effective_density_of_valence_states_at_300_K_per_cm3": 2.2e+21, "valence_top_at": "near k = (0.37, 0.01, 0.03)", "distance_to_the_next_valence_band_of_its_spin_eV": 0.14, "distance_to_the_valence_top_of_the_other_spin_eV": 0.46}, "ground_state": {"method": "r²SCAN+rVV10", "program": "dft", "energy_above_hull_meV_per_atom": 8, "magnetic_order": "ferromagnetic", "kind_of_order_is_decided_in_this_method": false}, "notes_on_the_results": {"notes": ["Electrons, whose edge lies at the zone-boundary point k = (0.5, 0.5, −0.5): 20.8 mₑ at 10° from the normal to the bc plane, 38.3 at 10° from c and 76 along b, with a harmonic mean of 34.4. Within the layers the mass runs from 23.5 mₑ along a to 76 along b, with a harmonic mean of 36.0, or 32.0 with the heavier counted as 50. Their density-of-states mass, that of one band with both spins which would hold as many carriers as all their valleys do, is 14.7 mₑ. At the edge's own wavevector, the next band of its spin lies 0.09 eV higher. Among the states within 0.1 eV of the edge, that vertical distance falls to zero. The other spin's edge lies about 1.11 eV higher.", "The valence band comes within 0.02 eV of its top at the zone-boundary point k = (0.5, 0.5, −0.5) too.", "Holes, whose edge lies at a point near k = (0.37, 0.01, 0.03): 930 mₑ along a, 2300 normal to the ab plane and 2400 along b, with a harmonic mean of 1600. Within the layers the mass runs from 930 mₑ along a to 2400 along b, with a harmonic mean of 1300. Their band comes within 0.02 eV of that edge at the zone-boundary point k = (0.5, 0.5, −0.5), where the gap counts as direct. Their density-of-states mass, that of one band with both spins which would hold as many carriers as all their valleys do, is 20.0 mₑ. At the edge's own wavevector, the next band of its spin lies 0.15 eV lower. Among the states within 0.1 eV of the edge, that vertical distance falls to about 0.14 eV. The other spin's edge lies about 0.46 eV lower.", "HSE06 puts a band edge in another valley, so the masses may differ from these.", "The gap of these bands, 1.03 eV, is well under HSE06's, 2.62, so their edges may be other states than the real ones, or have other shapes.", "The remaining notes are on the crystal's structure and ground state.", "The ground state's moments on plutonium are the spins alone, without the orbital moments that spin–orbit coupling brings. The real moments on plutonium, and their order, may be quite different, or they may vanish.", "The magnetic order is undecided, since the lowest states are too close to rank with confidence. The spins lie 7.4 Å or more apart and hardly couple, so they would be paramagnetic at all but the lowest temperatures."], "on_the_method": {"known_error": "We have no test on magnets or on bands as narrow as its electrons' and holes', whose masses depend strongly on the functional, and whose real carriers often hop as small polarons."}}, "run_times": {"this_property": ["r²SCAN+rVV10 single point with band energies, 5 runs (8 atoms, 5×5×5 k-mesh, spin-polarised): from 5.5 min to 13 min (both of those: bands at 320 k-points) on 16 vCPUs, summing to 43 min.", "BoltzTraP2, band interpolation and Boltzmann transport (8 atoms, 7 bands, 203 irreducible k-points): 3 s on 4 vCPUs (AMD EPYC).", "Together these used 12 vCPU-hours."]}}